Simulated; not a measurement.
{"formula": "MgFe2(PO4)2", "space_group": "P1", "property": "vacancy", "of": {"defect": "Fe vacancy", "site": ["Fe", "1a", 0.6544, 0.7954, 0.747], "charge": 0}, "method": {"name": "r²SCAN+U (U = 2.5 eV on Fe) supercell, relaxed in a fixed cell", "program": "dft", "known_error": ""}, "notes": ["It is in an antiferromagnetic supercell of 104 atoms that repeats every 10.3 Å.", "With a U, the energy of elemental Fe has a shift that is fitted to measured formation enthalpies.", "In the compound the chemical potential of Fe is at most its element's, and wherever it is lower, the vacancy costs less by as much.", "Only the neutral defect was calculated, though in a crystal with a gap a charged one may cost less.", "An element's sites are numbered in the order in which the structure lists them.", "The remaining notes are on the crystal's structure and ground state.", "In our tests on oxides, the gap in r²SCAN with a U missed measured ones by 0.5 eV on average, and was about as often too wide as too narrow.", "r²SCAN+U can choose the wrong magnetic order, or give one to a crystal that really has none."], "values": {"formation_energy_with_its_atom_put_in_its_element_eV": 1.82, "element_as": "Fe's fitted energy", "change_of_net_moment_muB": 4.0}, "structure": {"cell": {"a": 4.986, "b": 5.132, "c": 6.54, "alpha": 74.91, "beta": 87.43, "gamma": 67.2}, "sites": [["Mg", "1a", 0, 0, 0], ["Fe", "1a", 0.2293, 0.2887, 0.3586], ["Fe", "1a", 0.6544, 0.7954, 0.747], ["P", "1a", 0.3198, 0.4079, 0.8433], ["P", "1a", 0.5993, 0.6791, 0.2756], ["O", "1a", 0.1148, 0.7362, 0.7689], ["O", "1a", 0.1995, 0.2625, 0.0402], ["O", "1a", 0.3011, 0.6762, 0.2246], ["O", "1a", 0.333, 0.2319, 0.6812], ["O", "1a", 0.5612, 0.8789, 0.4261], ["O", "1a", 0.6327, 0.3889, 0.8812], ["O", "1a", 0.7178, 0.8057, 0.0682], ["O", "1a", 0.8104, 0.3692, 0.3843]], "relaxed_in": "r²SCAN+U (U = 2.5 eV on Fe)", "starting_structure": "a calculated one from the Materials Project"}, "ground_state": {"method": "r²SCAN+U", "program": "dft", "energy_above_hull_meV_per_atom": 37, "magnetic_order": "antiferromagnetic"}, "notes_on_the_results": {"notes": ["Of the sites that DFT relaxed, the cheapest is Fe2.", "Relaxing moves the nearest atoms: 5 O by 0.08 to 0.38 Å outwards. The distances that shorten by 0.4 Å or more, to under 3.6 Å, are 1 Fe–O from 2.82 to 2.31 Å and 1 O–O from 3.84 to 3.43 Å.", "The crystal's gap in r²SCAN+U is 2.68 eV, and the vacancy leaves 8.0 empty states in it, about 1.0 eV above the valence band (from 0.7 to 1.3 eV in this cell), and 1.0 empty states in it, about 1.7 eV above the valence band, and 1.0 empty states in it, about 2.1 eV above the valence band.", "If Fe's charge in the crystal is +2, as was assumed, its vacancy leaves two holes. A U can hold them on single atoms, so relaxations were started with them on chosen atoms, and with none chosen. In the lowest, they go mainly to 1 Fe at 3.2 Å and 1 Fe at 4.6 Å from the empty site. The moment within those atoms' spheres is 3.9 μB, against 3.4 in the crystal. Of the three starts, one ended in that state. The start on 1 Fe at 3.2 Å and 1 Fe at 4.3 Å ended with them on 1 Fe at 3.2 Å and 1 Fe at 4.3 Å, 0.08 eV higher, and with a net moment of 2.0 μB in the cell against the lowest's 4.0. The start with none chosen ended with them on 1 Fe at 3.2 Å and 1 Fe at 5.0 Å, 0.02 eV higher, and with a net moment of 2.0 μB in the cell against the lowest's 4.0. No start put a lone hole on a single anion. Other placements may be lower.", "A learned potential (PET-OMat) gave DFT its first guesses, and found no other low minimum by pushing the atoms around this vacancy. Four further starting structures for DFT, on one of the sites, had a new bond between two of the vacancy's anions, or one anion moved into the empty site. Those gave no clearly lower form. Also relaxed: Fe2 from a starting structure with an anion in the empty site, 0.02 eV higher (its largest move is O's 0.40 Å and its shortest new contact is Fe–O at 2.28 Å); Fe1 from a pushed guess, 0.43 eV higher (its largest move is Mg's 1.03 Å and its shortest new contact is Mg–O at 2.04 Å); Fe1 from its first guess, 0.63 eV higher (its largest move is Mg's 1.15 Å and its shortest new contact is Mg–O at 2.00 Å)."]}, "run_times": {"this_property": ["The learned potential PET-OMat, relaxations of a supercell with a vacancy (103 atoms, 2 defect positions): 4.4 min on 16 vCPUs (AMD EPYC).", "r²SCAN+U relaxation in a fixed cell, 22 runs (8 k-points, spin-polarised): from 2.2 min (104 atoms, 6 steps) to 18 min (103 atoms, 17 steps) on 16 vCPUs, summing to 3.9 h.", "r²SCAN+U single point, 4 runs (spin-polarised): from 20 s (26 atoms, 72 k-points) to 3.3 min (103 atoms, 18 k-points) on 16 vCPUs, summing to 5.5 min.", "Together these used 65 vCPU-hours.", "Its runs, timed or not, include those on the perfect crystal, but not any shared ones behind its element's energy."]}}